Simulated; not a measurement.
{"formula": "Sr4SeS3", "space_group": "P4/mmm", "property": "Seebeck coefficient against doping and temperature", "of": {"carriers": "electrons"}, "method": {"name": "Boltzmann equation at a constant relaxation time, on HSE06's bands with spin–orbit coupling, as our own script fitted them to its levels and r²SCAN's", "program": "The DFT code and BoltzTraP2 26.3.1", "known_error": "In our only tests with gaps over 1 eV in r²SCAN, on three oxides and TiCoSb, whose gaps reach 2.2 eV, it fell short of all 14 measured coefficients, typically by a third. Our checks add no k-points between the lines that a note describes, so a value can occasionally be off by several times what they show, above all where many bands cross near an edge, as in a supercell."}, "notes": ["Each mass is that of one parabolic band with as many electrons and the same conductivity or Seebeck coefficient.", "The values without an axis are for grains of all orientations side by side.", "While one sign of carrier conducts, the coefficient depends on how the relaxation time changes with energy, and not on its length. The second set of values has scattering in proportion to the density of states, which in doped crystals missed measurements by more, nearly always falling short, and sometimes had the wrong sign.", "The highest power factor is sought among the dopings of 10¹⁷ to 10²¹ per cm³ that give the coefficient the carriers' own sign, and leave the Fermi level within 0.5 eV of the gap.", "Doping only moves the Fermi level in the static crystal's bands, which is crude at 10²¹ per cm³. Phonon drag and polarons are left out, and whether the crystal can be so doped or so heated isn't calculated.", "The remaining notes are on the crystal's structure and ground state.", "The gap in r²SCAN+rVV10 is typically 20 to 30% too narrow, by our tests."], "structure": {"cell": {"a": 4.297, "c": 12.145}, "sites": [["Sr", "1a", 0, 0, 0], ["Sr", "1b", 0, 0, 0.5], ["Sr", "2h", 0.5, 0.5, 0.2545], ["Se", "1c", 0.5, 0.5, 0], ["S", "1d", 0.5, 0.5, 0.5], ["S", "2g", 0, 0, 0.2519]], "relaxed_in": "r²SCAN+rVV10", "starting_structure": "a calculated one from the Open Quantum Materials Database"}, "values": {"net_doping_per_cm3": [1e+18, 1e+19, 1e+20, 1e+21], "seebeck_coefficient_microvolt_per_K": {"300 K": [-491, -295, -121, -29], "600 K": [-581, -384, -195, -59], "900 K": [-635, -437, -244, -87]}, "seebeck_coefficient_with_scattering_by_density_of_states_microvolt_per_K": {"300 K": [-443, -250, -88, -16], "600 K": [-534, -338, -154, -36], "900 K": [-587, -390, -200, -56]}, "seebeck_coefficient_by_axis_microvolt_per_K": {"a": {"300 K": [-489, -294, -120, -30], "600 K": [-580, -383, -194, -59], "900 K": [-634, -436, -243, -86]}, "c": {"300 K": [-495, -299, -122, -28], "600 K": [-584, -386, -197, -59], "900 K": [-636, -438, -245, -87]}}, "conductivity_over_relaxation_time_1e18_per_ohm_m_s": {"300 K": [0.07, 0.7, 6.9, 64], "600 K": [0.069, 0.69, 6.8, 64], "900 K": [0.067, 0.67, 6.7, 63]}, "conductivity_over_relaxation_time_by_axis_1e18_per_ohm_m_s": {"a": {"300 K": [0.072, 0.72, 7.0, 65], "600 K": [0.07, 0.7, 6.9, 64], "900 K": [0.068, 0.68, 6.7, 64]}, "c": {"300 K": [0.066, 0.67, 6.7, 64], "600 K": [0.066, 0.66, 6.6, 63], "900 K": [0.066, 0.66, 6.6, 63]}}, "fermi_level_above_the_conduction_band_bottom_eV": {"300 K": [-0.08, -0.02, 0.08, 0.36], "600 K": [-0.22, -0.09, 0.05, 0.35], "900 K": [-0.37, -0.19, 0.0, 0.34]}, "conductivity_mass_in_electron_masses": {"300 K": [0.4, 0.4, 0.41, 0.44], "600 K": [0.41, 0.41, 0.42, 0.44], "900 K": [0.42, 0.42, 0.42, 0.44]}, "seebeck_mass_in_electron_masses": {"300 K": [0.98, 0.98, 0.98, 0.97], "600 K": [0.99, 0.99, 0.99, 1.0], "900 K": [1.0, 1.0, 1.0, 1.0]}, "highest_power_factor_over_relaxation_time_1e10_W_per_m_K2_s": {"300 K": 10, "600 K": 29, "900 K": 52}, "doping_at_that_power_factor_per_cm3": {"300 K": 8e+19, "600 K": 3e+20, "900 K": 4e+20}, "seebeck_coefficient_at_that_power_factor_microvolt_per_K": {"300 K": -133, "600 K": -130, "900 K": -133}, "gap_of_these_bands_eV": 3.15}, "ground_state": {"method": "r²SCAN+rVV10", "program": "dft", "energy_above_hull_meV_per_atom": 9, "magnetic_order": "none"}, "notes_on_the_results": {"notes": ["The bands are r²SCAN's, corrected by a fit to HSE06's own levels at 54 k-points. Near the edges the fit misses a point that is left out of it by about 1 meV, on average.", "The bands have a gap of 3.15 eV, against a gap of 2.67 eV in r²SCAN with spin–orbit coupling.", "The sums count the calculated bands' states within 1.2 eV of the band edges, with BoltzTraP2's limit on the Fermi function's argument (fd._FD_XMAX) set to 60. For the second set, our script finds the mean squared velocity at each energy in bins of 0.005 meV, on up to eight randomly shifted k-meshes.", "BoltzTraP2 interpolated the bands from 328 k-points that symmetry leaves distinct, and misses further points near the edges by about 1 meV. The crystal's lattice planes lie up to 12.1 Å apart, so each k-point near a band edge was put on a line of 12 across the zone, at right angles to those planes. As a check, the sums were repeated with lines of half as many, and with a Fourier series that is smoother from one line to the next, each time with other random shifts. That changes the given tables of Seebeck coefficients and conductivities by 4% or less, with a coefficient's size taken as at least 86 μV/K and at most 500."]}, "run_times": {"this_property": ["r²SCAN single point, 2 runs (8 atoms): 6 s (50 k-points) and 8 s (243 k-points) on 4 vCPUs (AMD EPYC).", "r²SCAN single point with band energies, 2 runs (8 atoms, 50 k-points): 7 s (bands at 8 k-points) and 9 s (bands at 40 k-points) on 4 vCPUs (AMD EPYC).", "r²SCAN+SOC single point with band energies, 3 runs (8 atoms, 50 k-points): from 19 s (bands at 30 k-points) to 28 s (bands at 84 k-points) on 16 vCPUs (Intel Xeon), summing to 72 s.", "r²SCAN+SOC single point with band energies (8 atoms, 50 k-points, bands at 6 k-points): 23 s on 4 vCPUs (Intel Xeon).", "Gaussian-process model of a hybrid's correction to the bands, 3 runs: 2 s each on 4 vCPUs (AMD EPYC), summing to 6 s.", "HSE06+SOC single point with band energies, 2 runs (8 atoms, 16 k-points, light settings): 98 s (bands at 20 k-points) and 2.0 min (bands at 28 k-points) on 16 vCPUs (Intel Xeon).", "r²SCAN+SOC single point with band energies, 2 runs (8 atoms, 50 k-points): 14 s (bands at 91 k-points) and 14 s (bands at 90 k-points) on 16 vCPUs (Intel Xeon).", "BoltzTraP2, band interpolation and Boltzmann transport, 3 runs (8 atoms, 14 bands): from 19 s (328 irreducible k-points) to 22 s (253 irreducible k-points) on 4 vCPUs (AMD EPYC), summing to 61 s.", "Together these used 93 vCPU-minutes."]}}